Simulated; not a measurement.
{"material": "Pd(111) on NiSi₂(111) (fluorite structure)", "family": "metal films on ceramics with which they would react", "design": {"metal": "Pd(111)", "substrate": "NiSi2(111)"}, "interface": "Pd(111) on NiSi₂(111) (fluorite structure)", "metal_structure": "fcc", "model": "A clean film on a clean face, at 0 K. It is strained to a common cell with at least six of its atoms to a layer, and never to a smaller one or a multiple of that, even where the two lattices match, so it usually meets the face at many different sites. The work of adhesion is the work to part them, or twice the metal's surface energy if that is less. The contact angle follows from it by the Young–Dupré equation.", "method": "r²SCAN+rVV10 with PAW at 450 eV, in the DFT code. The learned potential PET-MAD searched for the face's reconstruction and the film's placing, and DFT relaxed the lowest that it found, with the ceramic's lower half held and the film's outer layers rigid. There is no dipole correction. Each material's crystal and surface energy, and an insulator's band edges, were calculated once beforehand, and aren't among this design's timed runs.", "check_against_measurements": {"summary": "This method failed its check. On 45 pairs that would react, changes in the work of adhesion were 1.3 J/m² from those of liquid drops, mostly read at second hand, where 0.45 was allowed and predicting none gives 0.94. Under half of the large changes had the right sign. The drops' works were divided by 0.78, for temperature. A real drop lies on the products of its reaction, while this film lies on the unreacted crystal. The angle was not scored, and the height and any barrier are unchecked.", "properties": {}}, "work_of_adhesion_J_per_m2": 3.78, "work_to_part_J_per_m2": 4.01, "work_to_part_before_sides_relax_J_per_m2": 4.39, "work_to_part_by_PET_MAD_J_per_m2": 3.68, "given_back_as_sides_relax_J_per_m2": {"film": 0.24, "ceramic": 0.14}, "contact_angle_degrees": 0, "metal_surface_energy_J_per_m2": 1.89, "ceramic_surface_energy_mean_of_both_faces_J_per_m2": 1.33, "first_layer_above_highest_ceramic_atom_angstrom": 1.76, "first_layer_to_nearest_ceramic_atom": {"Pd–Si": {"least_angstrom": 2.21, "mean_angstrom": 2.33, "film_atoms": 13, "film_atoms_near_the_least": 13, "near_means_within_angstrom": 0.35}, "Pd–Ni": {"least_angstrom": 2.64, "mean_angstrom": 2.94, "film_atoms": 13, "film_atoms_near_the_least": 7, "near_means_within_angstrom": 0.35}}, "in_the_top_angstrom_of_a_cell_of_the_bare_face": "1 Si and 1 Ni", "area_angstrom2": 87.6, "film_principal_strains": [0.0137, 0.0137], "angle_as_laid_between_film_shortest_in_plane_bond_and_face_shortest_repeat_degrees": 5.2, "k_mesh": [3, 3, 1], "crystals": ["NiSi₂ is indexed in Fm-3m, with a = 5.376 Å, as DFT relaxed it. It started from the Crystallography Open Database's entry 1537763, which PET-MAD relaxed first."], "structure_relaxed_by_PET_MAD": {"cell_angstrom": [[-9.504, 3.292, 0.0], [-7.603, -6.584, 0.0], [0.0, 0.0, 27.285]], "elements": ["Si", "Si", "Si", "Si", "Si", "Si", "Si", "Ni", "Ni", "Ni", "Ni", "Ni", "Ni", "Ni", "Si", "Si", "Si", "Si", "Si", "Si", "Si", "Si", "Si", "Si", "Si", "Si", "Si", "Si", "Ni", "Ni", "Ni", "Ni", "Ni", "Ni", "Ni", "Si", "Si", "Si", "Si", "Si", "Si", "Si", "Si", "Si", "Si", "Si", "Si", "Si", "Si", "Ni", "Ni", "Ni", "Ni", "Ni", "Ni", "Ni", "Si", "Si", "Si", "Si", "Si", "Si", "Si", "Pd", "Pd", "Pd", "Pd", "Pd", "Pd", "Pd", "Pd", "Pd", "Pd", "Pd", "Pd", "Pd", "Pd", "Pd", "Pd", "Pd", "Pd", "Pd", "Pd", "Pd", "Pd", "Pd", "Pd", "Pd", "Pd", "Pd", "Pd", "Pd", "Pd", "Pd", "Pd", "Pd", "Pd", "Pd", "Pd", "Pd", "Pd", "Pd", "Pd", "Pd", "Pd", "Pd", "Pd", "Pd", "Pd", "Pd", "Pd", "Pd", "Pd", "Pd", "Pd"], "positions_angstrom": [[-9.514, -1.103, 5.5], [-7.613, 2.19, 5.5], [-5.712, -1.102, 5.5], [-11.415, -4.395, 5.5], [-1.911, -1.102, 5.5], [-7.613, -4.395, 5.5], [-13.316, -1.103, 5.5], [-11.411, -2.198, 6.205], [-9.51, 1.094, 6.205], [-7.61, -2.198, 6.205], [-5.709, 1.094, 6.205], [-3.808, -2.198, 6.205], [-9.51, -5.49, 6.205], [-15.213, -2.198, 6.205], [-13.312, -3.295, 6.907], [-11.411, -0.003, 6.907], [-9.51, -3.295, 6.907], [-7.609, -0.003, 6.907], [-5.708, -3.295, 6.907], [-3.808, -0.003, 6.907], [-0.006, -0.003, 6.907], [-11.407, -2.196, 8.491], [-9.506, 1.096, 8.491], [-7.606, -2.196, 8.491], [-5.705, 1.096, 8.491], [-3.804, -2.196, 8.491], [-9.506, -5.489, 8.491], [-15.209, -2.196, 8.491], [-13.306, -3.292, 9.264], [-11.405, -0.0, 9.264], [-9.504, -3.292, 9.264], [-7.603, -0.0, 9.264], [-5.702, -3.292, 9.264], [-3.802, -0.0, 9.264], [0.0, 0.0, 9.264], [-9.503, -1.098, 10.125], [-7.608, 2.192, 9.999], [-5.698, -1.085, 10.081], [-11.396, -4.399, 10.08], [-1.915, -1.1, 10.086], [-7.604, -4.386, 9.992], [-13.303, -1.1, 9.989], [-13.3, -3.315, 11.568], [-11.383, -0.008, 11.676], [-9.502, -3.266, 11.676], [-7.617, -0.01, 11.682], [-5.681, -3.271, 11.562], [-3.801, 0.003, 11.622], [-0.027, 0.009, 11.574], [-9.502, -1.097, 12.477], [-7.622, 2.234, 12.231], [-5.684, -1.07, 12.367], [-11.39, -4.408, 12.364], [-1.934, -1.096, 12.377], [-7.564, -4.389, 12.219], [-13.325, -1.127, 12.214], [-11.568, -2.256, 13.167], [-9.485, 1.259, 13.151], [-7.452, -2.308, 13.174], [-5.804, 1.238, 13.207], [-3.864, -2.364, 13.221], [-9.34, -5.443, 13.209], [-15.204, -2.178, 13.17], [-22.012, -0.668, 14.919], [-24.812, -0.549, 14.837], [-18.105, -3.572, 14.937], [-26.429, -2.789, 15.226], [-20.907, -3.265, 14.186], [-19.697, -5.72, 15.115], [-20.423, 1.634, 15.2], [-23.656, -3.036, 15.127], [-22.592, -5.494, 14.935], [-13.678, -1.394, 14.815], [-25.366, -5.253, 15.207], [-16.611, -1.202, 14.82], [-19.351, -0.962, 15.101], [-21.972, 0.898, 17.288], [-15.2, -2.136, 17.157], [-17.96, -1.892, 17.264], [-16.787, -4.373, 17.302], [-20.794, -1.658, 17.287], [-19.59, -4.115, 17.291], [-27.945, -3.38, 17.397], [-23.533, -1.355, 17.27], [-22.319, -3.932, 17.292], [-21.214, -6.456, 17.263], [-25.109, -3.656, 17.4], [-16.347, 0.356, 17.292], [-19.165, 0.614, 17.393], [-12.276, -0.782, 19.538], [-15.054, -0.529, 19.538], [-17.832, -0.276, 19.538], [-16.663, -2.808, 19.538], [-20.61, -0.022, 19.538], [-19.441, -2.555, 19.538], [-18.271, -5.087, 19.538], [-23.389, 0.231, 19.538], [-22.219, -2.302, 19.538], [-21.049, -4.834, 19.538], [-24.997, -2.048, 19.538], [-23.827, -4.581, 19.538], [-26.605, -4.328, 19.538], [-22.073, -0.698, 21.785], [-24.851, -0.444, 21.785], [-18.125, -3.483, 21.785], [-26.459, -2.724, 21.785], [-20.903, -3.23, 21.785], [-19.733, -5.763, 21.785], [-20.464, 1.582, 21.785], [-23.681, -2.977, 21.785], [-22.511, -5.509, 21.785], [-13.738, -1.457, 21.785], [-25.289, -5.256, 21.785], [-16.516, -1.204, 21.785], [-19.295, -0.951, 21.785]]}, "structure_relaxed_by_DFT": {"cell_angstrom": [[-9.504, 3.292, 0.0], [-7.603, -6.584, 0.0], [0.0, 0.0, 27.285]], "elements": ["Si", "Si", "Si", "Si", "Si", "Si", "Si", "Ni", "Ni", "Ni", "Ni", "Ni", "Ni", "Ni", "Si", "Si", "Si", "Si", "Si", "Si", "Si", "Si", "Si", "Si", "Si", "Si", "Si", "Si", "Ni", "Ni", "Ni", "Ni", "Ni", "Ni", "Ni", "Si", "Si", "Si", "Si", "Si", "Si", "Si", "Si", "Si", "Si", "Si", "Si", "Si", "Si", "Ni", "Ni", "Ni", "Ni", "Ni", "Ni", "Ni", "Si", "Si", "Si", "Si", "Si", "Si", "Si", "Pd", "Pd", "Pd", "Pd", "Pd", "Pd", "Pd", "Pd", "Pd", "Pd", "Pd", "Pd", "Pd", "Pd", "Pd", "Pd", "Pd", "Pd", "Pd", "Pd", "Pd", "Pd", "Pd", "Pd", "Pd", "Pd", "Pd", "Pd", "Pd", "Pd", "Pd", "Pd", "Pd", "Pd", "Pd", "Pd", "Pd", "Pd", "Pd", "Pd", "Pd", "Pd", "Pd", "Pd", "Pd", "Pd", "Pd", "Pd", "Pd", "Pd", "Pd", "Pd"], "positions_angstrom": [[-9.514, -1.103, 5.5], [-7.613, 2.19, 5.5], [-5.712, -1.102, 5.5], [-11.415, -4.395, 5.5], [-1.911, -1.102, 5.5], [-7.613, -4.395, 5.5], [-13.316, -1.103, 5.5], [-11.411, -2.198, 6.205], [-9.51, 1.094, 6.205], [-7.61, -2.198, 6.205], [-5.709, 1.094, 6.205], [-3.808, -2.198, 6.205], [-9.51, -5.49, 6.205], [-15.213, -2.198, 6.205], [-13.312, -3.295, 6.907], [-11.411, -0.003, 6.907], [-9.51, -3.295, 6.907], [-7.609, -0.003, 6.907], [-5.708, -3.295, 6.907], [-3.808, -0.003, 6.907], [-0.006, -0.003, 6.907], [-11.407, -2.196, 8.491], [-9.506, 1.096, 8.491], [-7.606, -2.196, 8.491], [-5.705, 1.096, 8.491], [-3.804, -2.196, 8.491], [-9.506, -5.489, 8.491], [-15.209, -2.196, 8.491], [-13.306, -3.292, 9.264], [-11.405, 0.0, 9.264], [-9.504, -3.292, 9.264], [-7.603, 0.0, 9.264], [-5.702, -3.292, 9.264], [-3.802, 0.0, 9.264], [0.0, 0.0, 9.264], [-9.504, -1.1, 10.13], [-7.608, 2.191, 10.033], [-5.696, -1.086, 10.08], [-11.399, -4.401, 10.078], [-1.916, -1.098, 10.085], [-7.606, -4.386, 10.024], [-13.301, -1.099, 10.022], [-13.319, -3.316, 11.583], [-11.397, -0.01, 11.658], [-9.504, -3.281, 11.656], [-7.615, -0.005, 11.665], [-5.678, -3.286, 11.578], [-3.804, -0.002, 11.615], [-0.02, 0.017, 11.59], [-9.505, -1.104, 12.439], [-7.633, 2.22, 12.28], [-5.684, -1.077, 12.343], [-11.398, -4.417, 12.337], [-1.935, -1.092, 12.35], [-7.57, -4.38, 12.264], [-13.314, -1.131, 12.261], [-11.521, -2.276, 13.139], [-9.526, 1.211, 13.114], [-7.476, -2.264, 13.142], [-5.765, 1.194, 13.166], [-3.854, -2.307, 13.178], [-9.399, -5.462, 13.166], [-15.206, -2.18, 13.186], [-22.026, -0.665, 14.874], [-24.83, -0.52, 14.884], [-18.101, -3.556, 14.894], [-26.431, -2.774, 15.206], [-20.908, -3.259, 14.258], [-19.688, -5.74, 15.068], [-20.427, 1.629, 15.183], [-23.68, -3.03, 15.083], [-22.586, -5.499, 14.893], [-13.687, -1.414, 14.857], [-25.358, -5.25, 15.193], [-16.585, -1.189, 14.86], [-19.34, -0.943, 15.054], [-21.967, 0.883, 17.26], [-15.2, -2.135, 17.168], [-17.967, -1.89, 17.235], [-16.802, -4.37, 17.274], [-20.792, -1.663, 17.238], [-19.596, -4.119, 17.244], [-27.949, -3.384, 17.36], [-23.532, -1.362, 17.243], [-22.318, -3.929, 17.244], [-21.208, -6.454, 17.234], [-25.11, -3.651, 17.364], [-16.338, 0.366, 17.265], [-19.161, 0.61, 17.357], [-12.276, -0.787, 19.493], [-15.054, -0.534, 19.493], [-17.832, -0.281, 19.493], [-16.663, -2.813, 19.493], [-20.61, -0.028, 19.493], [-19.441, -2.56, 19.493], [-18.271, -5.093, 19.493], [-23.388, 0.226, 19.493], [-22.219, -2.307, 19.493], [-21.049, -4.839, 19.493], [-24.997, -2.054, 19.493], [-23.827, -4.586, 19.493], [-26.605, -4.333, 19.493], [-22.072, -0.703, 21.74], [-24.85, -0.45, 21.74], [-18.125, -3.489, 21.74], [-26.459, -2.729, 21.74], [-20.903, -3.236, 21.74], [-19.733, -5.768, 21.74], [-20.464, 1.576, 21.74], [-23.681, -2.982, 21.74], [-22.511, -5.515, 21.74], [-13.738, -1.463, 21.74], [-25.289, -5.262, 21.74], [-16.516, -1.21, 21.74], [-19.294, -0.956, 21.74]]}, "work_of_adhesion_is_capped": "The calculated work to part is larger than the metal's own work of cohesion, so the work of adhesion is the latter. The work to part is the interface's, and a margin of under about 0.1 J/m² doesn't settle which would break first.", "notes_on_the_results": {"warnings": ["The ceramic itself would cleave for less than the work of adhesion, at 2.67 J/m².", "By PET-MAD's energies of known phases, these two would react, by 0.47 eV an atom. This is their contact before any new phase has grown."]}, "run_times": ["search of a film's placings with PET-MAD (115 atoms): 87 s on 16 vCPUs (AMD EPYC).", "r²SCAN+rVV10 relaxation of a slab, 5 runs (52 to 115 atoms): 30 to 393 s each on 16 vCPUs (AMD EPYC, Intel Xeon)."]}